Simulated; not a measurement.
{"formula": "LaMnFeO5", "space_group": "Pbam", "property": "orbital make-up of the electronic states", "method": {"name": "r²SCAN+U (U = 1.7 eV on Mn and 2.5 eV on Fe), with Löwdin's projections of the states", "program": "our DFT code", "known_error": "In our tests on eleven compounds of Cr to Ni, VASP's U, which acts on other orbitals than our DFT code's, gave the d states 1 to 9 points more of the valence edge, in one made the lowest empty state another band's, and moved the d states' centre up by up to 0.4 eV and the anion's p down by up to 0.6 in the five where those were compared, while another choice of orbitals often changes a share by 10 to 60% of itself."}, "notes": ["Our DFT code projects the states on free atoms' orbitals, made orthogonal by Löwdin's method, and our own script averages over energy, so counts and shares are approximate.", "A shell's centre is the mean energy of the middle 80% of its filled states, over all its element's atoms, and its marks are the means around their 10% and 90% points. Its count includes its share of the bonds, so a formally empty shell has one too.", "What a shell has below the lowest energy that is counted, as in the 2s bands of N, O and F, is left out, so its count can be short.", "Energies are from the valence-band top, and states are counted down to −12 eV. A shell may have gaps between its marks, so its centre is a mean and needn't be a level. Weight in a distant band can pull a mark far out, and the centre too.", "The U lowers the filled states of the shell that it acts on and raises the empty ones, so these figures depend on its size.", "The shares of the highest filled and the lowest empty state are means over any states that are degenerate with them. Those within 0.3 eV can differ, since a flatter band nearby can outweigh that state.", "The rest of the states lies in shells that aren't named, such as most elements' outer s, or in no orbital, as between the atoms. Most metals' empty p shells aren't projected on, so their neighbours' counts and shares take in part of that weight.", "The d shell of La is wide enough to take in part of the neighbours' states, so its weight in the filled states can be too high.", "The f shell of La is empty in the free atom, so its count is mixed in from other states, and its weight in the filled states depends much on the projection.", "The remaining notes are on the crystal's structure and ground state.", "In our tests on oxides, the gap in r²SCAN with a U missed measured ones by 0.5 eV on average, and was about as often too wide as too narrow.", "r²SCAN+U can choose the wrong magnetic order, or give one to a crystal that really has none."], "values": {"filled_shells": {"La 5d": {"electrons_per_atom": 1.1, "centre_eV": -3.38, "lower_mark_eV": -5.7, "upper_mark_eV": -1.6}, "La 4f": {"electrons_per_atom": 0.2, "centre_eV": -2.43, "lower_mark_eV": -4.7, "upper_mark_eV": -1.0}, "Mn 3d": {"electrons_per_atom": 4.8, "centre_eV": -4.51, "lower_mark_eV": -6.3, "upper_mark_eV": -1.9}, "Fe 3d": {"electrons_per_atom": 5.7, "centre_eV": -5.9, "lower_mark_eV": -7.1, "upper_mark_eV": -2.1}, "O 2p": {"electrons_per_atom": 4.9, "centre_eV": -3.04, "lower_mark_eV": -5.7, "upper_mark_eV": -1.2}}, "shares_within_0.3_eV_of_the_valence_band_top_percent": {"O 2p": 75, "Fe 3d": 17, "Mn 3d": 3, "La 5d": 1, "La 4f": 1, "the rest": 3}, "shares_within_0.3_eV_of_the_conduction_band_bottom_percent": {"Mn 3d": 41, "Fe 3d": 26, "O 2p": 23, "La 5d": 2, "La 4f": 1, "the rest": 7}, "shares_of_the_highest_filled_state_percent": {"O 2p": 80, "Fe 3d": 16, "La 5d": 1, "Mn 3d": 1, "the rest": 2}, "shares_of_the_lowest_empty_state_percent": {"Mn 3d": 43, "O 2p": 26, "Fe 3d": 21, "La 5d": 2, "La 4f": 1, "the rest": 7}, "other_spins_edge_below_the_valence_band_top_eV": 0.66, "other_spins_edge_above_the_conduction_band_bottom_eV": 0.69, "top_and_bottom_have_opposite_spins": true}, "structure": {"cell": {"a": 7.67, "b": 8.749, "c": 5.745}, "sites": [["La", "4g", 0.1413, 0.3289, 0], ["Mn", "4e", 0, 0, 0.2548], ["Fe", "4h", 0.1132, 0.6426, 0.5], ["O", "4f", 0, 0.5, 0.2756], ["O", "4g", 0.1511, 0.0508, 0], ["O", "4h", 0.1519, 0.0623, 0.5], ["O", "8i", 0.0936, 0.7982, 0.2522]], "relaxed_in": "r²SCAN+U (U = 1.7 eV on Mn and 2.5 eV on Fe)", "starting_structure": "a guess, made by putting other elements into another crystal's structure, and relaxing or resizing it with learned potentials"}, "ground_state": {"method": "r²SCAN+U", "program": "our DFT code", "energy_above_hull_meV_per_atom": 0, "magnetic_order": "ferrimagnetic"}, "run_times": {"this_property": ["Our DFT code, r²SCAN+U single point with density of states (32 atoms, 60 k-points, 560-point k-mesh for the density of states, spin-polarised): 2.2 min on 16 vCPUs (AMD EPYC)."]}}